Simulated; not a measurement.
{"formula": "CuGaO2", "space_group": "P6_3/mmc", "property": "phonon spectrum", "method": {"name": "harmonic phonons by finite displacements in r²SCAN", "program": "The DFT code for the forces and phonopy 4.13 for the interpolation, with our own scripts for the force constants and sums", "known_error": "In our tests of r²SCAN on insulators without moments, the highest optical frequency at Γ, without any longitudinal shift, was typically 1.3% from the measured one (91 crystals) and the entropy at 298 K 1.2% (62), with nine in ten within about 6 and 4%, but one soft polar mode was 30% too low."}, "notes": ["The force constants are from frozen waves at 8 distinct wavevectors, on a superlattice that is at least 10 Å across.", "The LO–TO splitting is from Born charges and ε∞ found by perturbation theory with r²SCAN.", "The sums over the modes are given whether or not the crystal survives to each temperature, and leave out anharmonicity and thermal expansion.", "An instability between the calculated wavevectors could be missed, as could a weak one to a uniform strain.", "The Debye temperature is that of a Debye spectrum with the same mean frequency, and can lie far from the usual one, which rests on the sound waves.", "The dispersion's lines are in the reciprocal axes of the conventional cell, and run from Γ up to the wave that doubles the primitive cell. A point with * is interpolated, which is least sure for the lowest branches, and can make a real mode imaginary. At ζ = 0 the longitudinal modes have their shift for that direction.", "The remaining notes are on the crystal's structure and ground state.", "r²SCAN puts Cu's and Ag's filled d levels too high, so such a compound's gap is typically 0.8 to 1.5 eV too narrow, and can close."], "structure": {"cell": {"a": 2.966, "c": 11.432}, "sites": [["Cu", "2c", "1/3", "2/3", 0.25], ["Ga", "2a", 0, 0, 0], ["O", "4f", "1/3", "2/3", 0.0882]], "relaxed_in": "r²SCAN", "starting_structure": "a calculated one from the Alexandria database"}, "values": {"has_imaginary_modes": false, "highest_frequency_cm-1": 767, "optical_frequencies_at_gamma_cm-1": [53, 53, 105, 105, 133, 133, 232, 257, 349, 368, 368, 370, 370, 388, 388, 393, 393, 622, 717, 726, 767], "frequencies_at_zone_boundary_cm-1": {"A": [33, 33, 33, 33, 121, 121, 121, 121, 129, 129, 326, 326, 369, 369, 369, 369, 390, 390, 390, 390, 720, 720, 762, 762], "M": [82, 94, 101, 108, 148, 167, 187, 191, 226, 226, 348, 357, 371, 379, 454, 470, 489, 502, 513, 519, 627, 653, 658, 691], "L": [86, 86, 104, 104, 159, 159, 189, 189, 227, 227, 362, 362, 363, 363, 463, 463, 491, 491, 522, 522, 633, 633, 681, 681]}, "dispersion_cm-1": {"(ζ, 0, 0)": {"ζ = 0": [0, 0, 0, 53, 53, 105, 105, 133, 133, 232, 257, 349, 368, 368, 370, 370, 388, 393, 393, 534, 622, 717, 726, 767], "ζ = 1/8*": [37, 58, 84, 91, 102, 106, 127, 140, 161, 226, 259, 331, 356, 381, 392, 396, 412, 414, 441, 540, 622, 668, 716, 754], "ζ = 1/4*": [85, 89, 93, 101, 107, 142, 161, 202, 206, 249, 280, 298, 353, 381, 427, 438, 443, 449, 507, 542, 619, 629, 695, 732], "ζ = 3/8*": [85, 97, 98, 108, 127, 176, 180, 183, 221, 251, 325, 342, 350, 380, 448, 463, 475, 482, 522, 528, 618, 643, 672, 707], "ζ = 1/2": [82, 94, 101, 108, 148, 167, 187, 191, 226, 226, 348, 357, 371, 379, 454, 470, 489, 502, 513, 519, 627, 653, 658, 691]}, "(ζ, ζ, 0)": {"ζ = 0": [0, 0, 0, 53, 53, 105, 105, 133, 133, 232, 257, 349, 368, 368, 370, 370, 388, 393, 393, 534, 622, 717, 726, 767], "ζ = 1/6": [91, 97, 98, 99, 107, 170, 176, 206, 208, 264, 282, 293, 379, 404, 404, 428, 461, 462, 520, 549, 611, 631, 688, 724], "ζ = 1/4*": [84, 96, 100, 105, 138, 167, 214, 215, 242, 260, 315, 331, 409, 430, 436, 452, 478, 478, 532, 544, 617, 648, 660, 694], "ζ = 1/3": [83, 96, 96, 102, 151, 159, 211, 211, 296, 296, 308, 308, 443, 458, 458, 462, 462, 466, 531, 544, 636, 636, 669, 669], "ζ = 1/2": [82, 94, 101, 108, 148, 167, 187, 191, 226, 226, 348, 357, 371, 379, 454, 470, 489, 502, 513, 519, 627, 653, 658, 691]}, "(0, 0, ζ)": {"ζ = 0": [0, 0, 0, 53, 53, 105, 105, 133, 133, 232, 257, 355, 368, 368, 370, 370, 388, 388, 393, 393, 717, 726, 755, 767], "ζ = 1/8*": [8, 8, 33, 52, 52, 106, 106, 132, 132, 215, 271, 353, 368, 368, 370, 370, 388, 388, 393, 393, 717, 725, 756, 766], "ζ = 1/4*": [17, 17, 47, 47, 66, 110, 110, 130, 130, 189, 292, 348, 368, 368, 370, 370, 389, 389, 392, 392, 718, 724, 757, 765], "ζ = 3/8*": [25, 25, 40, 40, 98, 116, 116, 126, 126, 160, 310, 339, 369, 369, 369, 369, 389, 389, 391, 391, 719, 722, 760, 764], "ζ = 1/2": [33, 33, 33, 33, 121, 121, 121, 121, 129, 129, 326, 326, 369, 369, 369, 369, 390, 390, 390, 390, 720, 720, 762, 762]}}, "density_of_states": {"bin_width_cm-1": 40, "percent_of_modes": [0, 1, 17, 6, 7, 7, 4, 4, 5, 7, 6, 10, 4, 7, 0, 7, 4, 5, 2, 0]}, "mean_frequency_cm-1": 350, "mean_frequency_by_element_cm-1": {"Cu": 166, "Ga": 239, "O": 498}, "debye_temperature_of_the_mean_frequency_K": 672, "widest_gap_cm-1": 60, "branch_groups": [{"branches": 20, "range_cm-1": [0, 549], "kinetic_energy_percent": {"O": 41, "Ga": 30, "Cu": 29}}, {"branches": 4, "range_cm-1": [609, 767], "kinetic_energy_percent": {"O": 93}}], "zero_point_energy_meV_per_atom": 65.2, "vibrational_free_energy_meV_per_atom": {"50 K": 65, "100 K": 63, "200 K": 53, "298 K": 36, "600 K": -53, "1000 K": -227}, "vibrational_entropy_J_per_K_mol_atoms": {"50 K": 1.5, "100 K": 5.5, "200 K": 13.5, "298 K": 20.4, "600 K": 35.4, "1000 K": 47.6}, "isochoric_heat_capacity_J_per_K_mol_atoms": {"50 K": 3.5, "100 K": 8.2, "200 K": 15.2, "298 K": 19.2, "600 K": 23.2, "1000 K": 24.3}, "isochoric_specific_heat_at_298_K_J_per_g_K": 0.464, "mean_on_site_force_constant_N_per_m": {"Cu": 168, "Ga": 283, "O": 253}, "rms_displacement_along_one_axis_at_298_K_Å": {"Cu": 0.097, "Ga": 0.063, "O": 0.068}, "rms_displacement_along_one_axis_at_0_K_Å": {"Cu": 0.047, "Ga": 0.035, "O": 0.05}, "rms_displacement_by_axis_at_298_K_Å": {"Cu": {"c": 0.059, "perpendicular to c": 0.112}, "Ga": {"c": 0.072, "perpendicular to c": 0.058}, "O": {"c": 0.063, "perpendicular to c": 0.07}}}, "measured": ["Measured on CuGaO2 (rhombohedral delafossite, R-3m): highest zone-centre phonon 729 cm⁻¹ (Raman spectroscopy).", "Measured on CuGaO2 (R-3m): standard entropy 83.3 J/(mol K) (298 K).", "Measured on CuGaO2 (R-3m): standard entropy 83.3 J/(mol K), or 20.8 J/(K·mol of atoms) (298 K)."], "ground_state": {"method": "r²SCAN", "program": "dft", "energy_above_hull_meV_per_atom": 0, "magnetic_order": "none"}, "notes_on_the_results": {"notes": ["The optical frequencies at Γ are without the shift of the longitudinal modes, which takes none above the highest.", "The zone's boundary is listed only where a wave doubles the cell. The softest mode there has 50% of its kinetic energy on Ga, 27% on Cu and 22% on O, and moves the atoms mostly perpendicular to c."]}, "run_times": {"this_property": ["r²SCAN single point, 7 runs (8 atoms, 432 k-points): 13 to 46 s each on 4 vCPUs (AMD EPYC), summing to 4.6 min.", "r²SCAN single point, 24 runs: from 16 s (16 atoms, 216 k-points) to 96 s (48 atoms, 72 k-points) on 16 vCPUs (AMD EPYC), summing to 16 min.", "r²SCAN DFPT permittivity and Born charges with their ground state (8 atoms, 243 k-points, further k-points of its own for the field's response): 27 s on 4 vCPUs (AMD EPYC).", "phonopy, phonon spectrum and thermal properties from given force constants (8 atoms): 2 s on 4 vCPUs (AMD EPYC).", "phonopy, phonon density of states from given force constants (8 atoms): 1 s on 4 vCPUs (AMD EPYC).", "phonopy, phonon dispersion from given force constants (8 atoms): 1 s on 4 vCPUs (AMD EPYC).", "Together these used 4.7 vCPU-hours."]}}